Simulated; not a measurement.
{"formula": "Mg2Ni2Ga", "space_group": "C2/c", "property": "optical response and colour of a metal", "method": {"name": "r²SCAN", "program": "dft", "known_error": "In our tests on 21 metals, its reflectance near 633 nm missed the measured one by 4 percentage points in the median, but by 19 to 28 in copper, TiN and AuAl₂, and in an earlier test by 38 in VN."}, "notes": ["The spectrum is that of independent particles, without local fields or spin–orbit coupling. The free electrons' damping isn't calculated, but taken as 0.1 eV. The transitions between bands are smeared by 0.1 eV, and their lifetimes, which would smooth peaks and dips, are left out.", "A reflectance is a flat surface's at normal incidence, and the colour is that of its mirror reflection in daylight. They and ε are means over polarisations. The film is free-standing and has that mean ε, and the sunlight is AM1.5G. The sphere is far smaller than the wavelength, and a value for a range is a mean over photon energy.", "The lowest plasmon is taken as the first energy at which ε₁ rises through zero with an ε₂ under 2, or under 5 if that zero is sharp. The strongest peak of energy loss can lie far higher. Over 8 eV ε₁ often grazes zero, so the plasmon can be many eV wide, and another zero could have counted. Its energy hasn't been tested against measurement."], "values": {"unscreened_plasma_energy_of_free_electrons_eV": 3.95, "least_unscreened_plasma_energy_over_polarisations_eV": 3.08, "polarisation_of_plasmon_and_onset": "in the direction in which the crystal conducts best", "lowest_plasmon_eV": 14.02, "interband_onset_eV": null, "reflectance_percent": {"450 nm": 53, "550 nm": 57, "633 nm": 61, "650 nm": 62}, "permittivity_at_633_nm": {"ε1": -6.6, "ε2": 18}, "interband_ε2": {"0.5 eV": 89, "0.75 eV": 66, "1 eV": 33, "1.25 eV": 27, "1.5 eV": 28, "2 eV": 17, "3 eV": 13, "5 eV": 5.4}, "plasmonic_quality_−ε1/ε2_at_633_nm": 0.37, "colour_CIELAB": {"L*": 80, "a*": 1, "b*": 4, "C*": 4}, "sunlight_absorbed_by_an_opaque_piece_percent": 37, "daylight_through_a_10_nm_film_percent": 27, "width_of_hyperbolic_range_eV": 0.0, "absorption_of_a_small_sphere_in_water_um2_per_um3": {"400 to 700 nm": 17, "700 to 1350 nm": 4.6}, "mean_interband_ε2_from_800_to_2500_nm": 45}, "structure": {"cell": {"a": 8.821, "b": 5.04, "c": 6.996, "beta": 104.02}, "sites": [["Mg", "8f", 0.1518, 0.1366, 0.1503], ["Ni", "8f", 0.1327, 0.3602, 0.501], ["Ga", "4e", 0, 0.6479, 0.25]], "relaxed_in": "r²SCAN", "starting_structure": "a calculated one from the Alexandria database"}, "ground_state": {"method": "r²SCAN", "program": "dft", "energy_above_hull_meV_per_atom": 52, "magnetic_order": "none"}, "notes_on_the_results": {"notes": ["The free electrons' plasma energy is 3.95 eV (5.2 along c, 3.1 along b and 3.1 perpendicular to the bc plane). The plasmon is given for light polarised in the direction in which the crystal conducts best. With the transitions between bands, the lowest plasmon lies at 14.02 eV, where that polarisation's ε₁ rises through zero and ε₂, with the free electrons' part, is 0.71.", "For light polarised in the direction in which the crystal conducts best, the ε₂ of the transitions between bands is already over 1 at 0.3 eV, the lowest energy that is looked at, so no onset is given. A clear window, in which it stays under 1 just above the plasmon, is looked for only where the plasmon lies under 5 eV.", "At 633 nm, by axis, ε is −14 + 15i perpendicular to the ab plane, −4.4 + 18i along b and −1.7 + 20i along a. Depending on the polarisation, the reflectance runs from 55 to 71%, a contrast of 15 points by the unrounded values.", "The absorption of a small sphere of it in water has no strong, clear peak between 0.5 and 5 eV, but rises to 99 μm² per μm³ by 5 eV. The sphere's plasmon needs ε₁ near −3.5 and a small ε₂.", "From 0.91 eV to 1.52 eV, ε₁ is negative for one polarisation and positive for another, and that is the widest of several such stretches. But to count as hyperbolic it has to be larger in size than ε₂ in both, and no such range is 0.05 eV wide. Within that stretch it comes nearest at 1.36 eV, where ε is −22 + 30i nearly perpendicular to the ab plane and 8.0 + 30i at 6° from a."]}, "run_times": {"this_property": ["r²SCAN single point with independent-particle optics (10 atoms, 400 k-points, 67 empty bands, k·p interpolation between the k-points): 73 min on 4 vCPUs (AMD EPYC)."]}}